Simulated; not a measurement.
{"material": "amorphous Zr₃₁Cu₂₇Mo₂₆N₁₆", "family": "amorphous metals", "design": {"base": "Zr", "second": "Cu", "second_percent": 27, "third": "N", "third_percent": 16, "fourth": "Mo", "fourth_percent": 26}, "nominal_atomic_percent": {"Cu": 27.0, "Mo": 26.0, "N": 16.0, "Zr": 31.0}, "method": "One cell of this glass, which learned potentials quenched from the melt and DFT then relaxed. One cell's values scatter about the glass's. Where there is nitrogen, springs keep its atoms from pairing while a cell is hot, so a real melt might lose that nitrogen as gas. So fast a quench leaves more disorder than a real glass has, and the composition may really crystallise or unmix. VASP then calculated the cells in r²SCAN at one k-point, without spin. A cell counts as relaxed if no force is over 0.15 eV/Å. For the moduli, our DFT code relaxed the atoms of this cell further, to a tolerance of 0.01 eV/Å, in r²SCAN at one k-point, at VASP's volume and with spin treated as in VASP. No atom moved by more than 0.03 Å. Our DFT code then relaxed the atoms again under each of six strains, at ±1%. A cell gives no moduli if an atom then moves by over 0.15 Å. One k-point is coarse for a metal, so a finer mesh could move the moduli either way. The moduli are Voigt's averages, an upper bound. Neighbours are counted within the mean of their solid-angle shells (but within 0.4 Å of the sum of their covalent radii for a pair with N), and their means are over the atoms. The mean bond length averages each kind of bond's median. The formation energy is from the elements' crystals and molecules, whose runs had their own cutoff and k-meshes, with no correction.", "check_against_measurements": {"summary": "Against measurements on amorphous metals, this method's mean error, and its root-mean-square error in a change, were: density 3% high and 9% (31 cases); Young's modulus 9% low and 17% (58 cases, and 2 with no value). Over amorphous materials of all sorts, they were 1% high and 2% for 50 bond lengths, and 1% high and 13% for 53 coordination numbers. No formation energy or thermal conductivity was compared. Magnetisations were compared almost only for alloys rich in Fe, Co and Ni. The spins start parallel, so a dilute alloy can keep a moment here and really be no ferromagnet, as Co₄₅Y₅₅ did, with 0.12 T. Moduli for which DFT relaxed the atoms under strain, as here, weren't compared with measurements. In those that were, a learned potential proposed how the atoms shift, which relaxes them less fully, and so gives stiffer values. So this record's method is probably further below measured moduli, on average, than that comparison shows.", "properties": {"density": {"bar": "missed, with an error in a change of 9%, against a bar of 5.5% and 80% for predicting no change", "least_change_taken_as_resolved": "10%"}, "Young's modulus": {"bar": "unchecked", "least_change_taken_as_resolved": "22%"}}}, "atoms_in_the_cell": {"Cu": 26, "Mo": 25, "N": 16, "Zr": 30}, "density_g_per_cm3": 7.855, "youngs_modulus_gpa": 98.719, "mean_coordination": 10.928, "mean_bond_length_angstrom": 2.776, "formation_energy_ev_per_atom": -0.327, "bulk_modulus_gpa": 155.338, "shear_modulus_gpa": 35.406, "failures": [], "structure_from_the_learned_potential": {"cubic_cell_side_angstrom": 11.422, "positions_angstrom": {"Cu": [[0.434, 9.629, 1.824], [6.819, 11.246, 8.96], [0.085, 10.463, 6.629], [4.416, 1.734, 0.516], [2.034, 11.241, 2.823], [5.113, 11.224, 10.759], [0.184, 8.341, 8.027], [0.387, 10.119, 4.176], [5.679, 6.196, 6.437], [6.716, 4.454, 7.963], [2.094, 8.384, 9.48], [10.104, 4.527, 2.444], [4.347, 0.347, 2.434], [1.45, 8.483, 5.689], [3.641, 10.222, 9.067], [2.342, 10.414, 7.086], [5.769, 1.52, 5.0], [6.352, 3.654, 5.763], [7.255, 11.141, 6.317], [8.349, 5.953, 3.391], [9.724, 7.029, 7.154], [10.398, 8.68, 5.61], [4.709, 9.502, 2.145], [6.077, 2.116, 2.639], [8.281, 5.109, 5.882], [0.625, 6.398, 6.829]], "Mo": [[6.522, 5.712, 10.797], [9.888, 8.42, 3.066], [9.994, 2.391, 0.997], [5.064, 8.19, 4.514], [6.163, 9.088, 7.297], [9.453, 10.813, 2.319], [0.361, 6.588, 1.828], [5.409, 4.086, 1.034], [7.775, 3.893, 1.595], [3.012, 4.293, 11.145], [10.765, 1.415, 7.583], [10.998, 1.349, 3.093], [11.238, 3.0, 9.632], [10.899, 0.112, 0.24], [10.28, 3.032, 5.568], [3.658, 10.122, 4.729], [2.266, 6.928, 0.118], [10.179, 4.511, 7.724], [7.451, 8.548, 2.424], [4.644, 5.82, 9.088], [2.895, 5.225, 2.294], [10.465, 6.127, 9.621], [0.959, 3.494, 6.783], [9.292, 0.823, 9.742], [0.264, 4.693, 0.183]], "N": [[4.089, 6.618, 3.48], [8.551, 5.987, 10.189], [6.822, 7.73, 0.369], [2.514, 3.467, 5.367], [3.557, 4.003, 9.227], [3.419, 3.371, 1.504], [1.356, 6.08, 3.571], [3.64, 8.37, 0.748], [7.22, 8.917, 9.146], [7.529, 10.543, 1.636], [7.532, 1.908, 9.651], [1.688, 1.792, 3.286], [4.379, 1.794, 8.198], [1.44, 0.574, 10.852], [10.041, 10.284, 10.102], [3.691, 5.832, 7.23]], "Zr": [[0.896, 3.814, 3.724], [8.338, 2.591, 3.851], [6.578, 10.814, 3.688], [4.708, 0.173, 7.042], [2.865, 5.757, 5.187], [8.092, 9.546, 11.112], [2.423, 8.142, 3.027], [1.659, 2.041, 1.037], [5.848, 5.201, 3.761], [1.622, 1.133, 5.428], [3.669, 2.748, 3.593], [10.738, 6.175, 4.641], [5.543, 2.778, 9.699], [8.821, 6.565, 0.817], [5.257, 8.467, 10.253], [7.778, 7.913, 5.288], [9.056, 9.768, 8.123], [0.615, 10.844, 9.195], [5.08, 6.944, 1.513], [2.697, 10.344, 0.252], [7.974, 2.067, 7.394], [11.114, 8.518, 11.013], [2.505, 1.918, 9.249], [3.626, 8.023, 7.225], [3.994, 3.593, 7.031], [7.553, 6.868, 8.493], [1.803, 5.29, 8.785], [9.587, 11.399, 5.126], [8.593, 3.782, 10.226], [7.353, 1.054, 0.522]]}}, "structure_relaxed_by_dft": {"cubic_cell_side_angstrom": 11.402, "positions_angstrom": {"Cu": [[0.413, 9.53, 1.783], [6.693, 11.278, 9.069], [0.138, 10.426, 6.62], [4.339, 1.725, 0.482], [1.974, 11.214, 2.813], [5.175, 11.071, 11.078], [0.306, 8.335, 8.005], [0.334, 10.107, 4.113], [5.719, 6.236, 6.399], [6.733, 4.423, 7.985], [2.21, 8.521, 9.461], [10.052, 4.418, 2.567], [4.295, 0.295, 2.388], [1.552, 8.537, 5.637], [3.831, 10.357, 9.12], [2.393, 10.38, 7.182], [5.691, 1.508, 4.952], [6.33, 3.623, 5.781], [7.189, 11.111, 6.214], [8.321, 5.918, 3.431], [9.805, 7.07, 7.189], [10.448, 8.666, 5.558], [4.78, 9.503, 2.001], [6.002, 2.107, 2.557], [8.221, 5.139, 5.958], [0.737, 6.421, 6.77]], "Mo": [[6.508, 5.688, 10.782], [9.852, 8.266, 2.971], [9.896, 2.393, 0.986], [5.202, 8.176, 4.358], [6.179, 9.082, 7.299], [9.493, 10.821, 2.413], [0.305, 6.603, 1.957], [5.35, 4.063, 0.893], [7.657, 3.906, 1.658], [2.915, 4.184, 11.123], [10.809, 1.411, 7.555], [10.908, 1.429, 3.105], [11.166, 2.994, 9.616], [10.839, 0.079, 0.273], [10.256, 3.03, 5.481], [3.72, 10.123, 4.726], [2.167, 7.023, 0.152], [10.154, 4.525, 7.743], [7.392, 8.476, 2.398], [4.698, 5.807, 9.022], [2.918, 5.181, 2.245], [10.378, 6.064, 9.603], [0.887, 3.625, 6.707], [9.275, 0.789, 9.736], [0.23, 4.715, 0.203]], "N": [[4.114, 6.598, 3.429], [8.514, 5.908, 10.186], [6.854, 7.708, 0.398], [2.496, 3.485, 5.348], [3.509, 4.088, 9.216], [3.374, 3.32, 1.514], [1.377, 6.11, 3.589], [3.563, 8.364, 0.841], [7.251, 8.911, 9.143], [7.591, 10.515, 1.633], [7.447, 1.773, 9.592], [1.606, 1.751, 3.286], [4.209, 1.849, 8.122], [1.399, 0.595, 10.844], [10.065, 10.21, 10.087], [3.752, 5.894, 7.178]], "Zr": [[0.938, 3.851, 3.705], [8.245, 2.48, 3.892], [6.579, 10.841, 3.565], [4.703, 0.221, 7.0], [2.911, 5.78, 5.128], [8.141, 9.498, 11.122], [2.526, 8.171, 2.971], [1.612, 2.015, 1.033], [5.862, 5.157, 3.738], [1.558, 1.119, 5.43], [3.623, 2.673, 3.603], [10.716, 6.116, 4.708], [5.467, 2.694, 9.618], [8.817, 6.43, 0.835], [5.324, 8.485, 10.216], [7.864, 7.979, 5.326], [9.023, 9.771, 8.113], [0.587, 10.855, 9.202], [5.047, 6.907, 1.449], [2.676, 10.341, 0.263], [7.987, 2.046, 7.398], [11.152, 8.387, 10.891], [2.38, 1.963, 9.188], [3.673, 8.051, 7.226], [3.968, 3.639, 6.985], [7.576, 6.877, 8.455], [1.812, 5.428, 8.838], [9.594, 11.388, 5.217], [8.503, 3.685, 10.22], [7.375, 1.005, 0.503]]}}, "run_times": ["tight r²SCAN relaxation in our DFT code, 6 runs (97 to 103 atoms): 41 to 129 s each on 16 vCPUs (AMD EPYC, Intel Xeon).", "r²SCAN relaxations in our DFT code at a strain of each sign, 27 runs (97 to 103 atoms): 65 to 239 s each on 16 vCPUs (AMD EPYC, Intel Xeon)."]}